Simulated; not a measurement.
{"formula": "Zr5Ga", "space_group": "Cmmm", "property": "surface energy and work function", "of": {"face": "(1 1 0)", "terminations": ["Zr, with Zr at 0.67 Å and Zr at 1.35 Å beneath it as cut", "Zr, with Ga at 0.68 Å beneath it as cut"]}, "method": {"name": "r²SCAN on a slab", "program": "dft", "known_error": "In our r²SCAN tests, work functions were 0.2 eV too low on average and up to 0.7 (37 faces of 16 crystals), and five elements' mean surface energies within 21% of measurement; compounds' are untested."}, "notes": ["The surface stress is rough: in our test on one face of a metal, it went from 0.8 to 1.9 N/m with the mesh and the thickness.", "The cut breaks 32.3 Zr–Zr (3.10 to 3.24 Å) and 12.9 Zr–Ga (3.09 to 3.10 Å) bonds per nm², for the two new faces together.", "The slab's two sides differ, so its energy and stress are their means, and any pair of numbers is in the order of the terminations.", "The slab is bare and stoichiometric. A learned potential (PET-OMat) chose its cut and starting positions, from which r²SCAN relaxed it, with its middle held. A reconstruction may have been missed, and no other thickness was tried."], "values": {"mean_surface_energy_J_per_m2": 1.78, "work_function_eV": [3.47, 3.35], "mean_tensile_surface_stress_averaged_over_directions_N_per_m": 2.0, "outer_atoms_move_out_from_slab_middle_A": [{"Zr": -0.15}, {"Zr": -0.19}]}, "structure": {"cell": {"a": 4.389, "b": 13.462, "c": 4.371}, "sites": [["Zr", "2a", 0, 0, 0], ["Zr", "4i", 0, 0.3379, 0], ["Zr", "4j", 0, 0.1613, 0.5], ["Ga", "2c", 0.5, 0, 0.5]], "relaxed_in": "r²SCAN", "starting_structure": "a calculated one from the Alexandria database", "slab": {"atoms": 24, "thickness_A": 16.7, "surface_cell": {"a": 4.37, "b": 7.08, "gamma": 90.0}}}, "ground_state": {"method": "r²SCAN", "program": "dft", "energy_above_hull_meV_per_atom": 70, "magnetic_order": "none"}, "notes_on_the_results": {"notes": ["Another cut of this face gives 1.81 J/m², as the mean of its two sides.", "Another cut of this face gives 1.85 J/m²."]}, "run_times": {"this_property": ["The learned potential PET-OMat, first guess at the structure, which DFT may not use (6 atoms): 7 s on 4 vCPUs (AMD EPYC).", "The learned potential PET-OMat, screening and relaxations of candidate slabs, 3 runs (at most 112 atoms): from 28 s (1 face) to 3.3 min (13 faces) on 16 vCPUs, summing to 4.3 min.", "r²SCAN relaxation in a fixed cell, 5 runs (cell with vacuum): from 12 s (12 atoms, 81 k-points, 4 steps) to 4.2 min (48 atoms, 27 k-points, 6 steps) on 16 vCPUs, summing to 7.9 min.", "r²SCAN single point, 9 runs: from 8 s (6 atoms, 1,560 k-points) to 3.2 min (48 atoms, 52 k-points, cell with vacuum) on 16 vCPUs, summing to 8.2 min.", "Together these used 5.5 vCPU-hours.", "These runs were for 5 cuts of its faces together."]}}